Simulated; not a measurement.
{"series": "dissociative adsorption, as the crystal changes (reaction: H₂S(g) → SH* + H*; face: (111)-2×2 with adatoms; cover of the other sites: none; site: an adatom and the nearest rest atom)", "what_changes": "the crystal", "about": "These values are gathered from the members' own records, and the series may have further members that aren't given here. A pair of members is compared in the methods that have both. The methods disagree on it if two put it in opposite orders, each by more than any stated margin, and it's otherwise too close to tell if one is within that margin. Signs are counted likewise. A percentage is null where the mean size is within the margin. Agreement between methods doesn't show that they're right.", "quantities": [{"quantity": "the barrier from the lowest earlier minimum on the surface to the saddle, in eV", "methods_and_checks": ["Plane-wave PAW DFT on slabs in the DFT code, with no zero-point terms. A learned potential proposed the structures, r²SCAN+rVV10 converged them, and any other method is a single point on those. This sort of step missed our check against measurements. Against 3 measured activation energies of hydrides' and HCl's sticking on Si(001) and Ge(001), with zero-point terms added and the lowest of our mechanisms for each, r²SCAN+rVV10 was off by 0.33 eV on average (98% of their mean size), and too low in each. On the same structures the error was 0.26 eV (77%) in HSE06-D3(BJ), 0.21 eV (62%) in rev-vdW-DF2, 0.19 eV (57%) in RPBE. An apparent activation energy of sticking is only a rough measure of the saddle's energy from the gas. RPBE has no dispersion term, so can put a state that dispersion binds, as it does a large adsorbed molecule, far too high. The methods' agreement is therefore also counted without it."], "members": [{"member": "Ge, at an adatom and the nearest rest atom (bare Ge and bare Ge)", "r²SCAN+rVV10": 0.2, "HSE06-D3(BJ)": 0.27, "rev-vdW-DF2": 0.25, "RPBE": 0.25}, {"member": "Si, at an adatom and the nearest rest atom (bare Si and bare Si)", "r²SCAN+rVV10": 0.01, "HSE06-D3(BJ)": 0.01, "rev-vdW-DF2": 0.01, "RPBE": 0.05}], "agreement": {"margin": 0.03, "all methods but RPBE": {"on_each_member's_sign": {"agree": 1, "disagree": 0, "too_close_to_tell": 1}, "on_each_pair's_order": {"agree": 1, "disagree": 0}}, "all methods": {"on_each_member's_sign": {"agree": 1, "disagree": 0, "too_close_to_tell": 1}, "on_each_pair's_order": {"agree": 1, "disagree": 0}}, "HSE06-D3(BJ) against r²SCAN+rVV10": {"on_each_member's_sign": {"agree": 1, "disagree": 0, "too_close_to_tell": 1}, "on_each_pair's_order": {"agree": 1, "disagree": 0}, "mean_difference": 0.035, "mean_absolute_difference_as_percent_of_the_mean_size": 33.3, "mean_absolute_difference_in_changes_between_members_as_percent_of_their_mean_size": 36.8}, "rev-vdW-DF2 against r²SCAN+rVV10": {"on_each_member's_sign": {"agree": 1, "disagree": 0, "too_close_to_tell": 1}, "on_each_pair's_order": {"agree": 1, "disagree": 0}, "mean_difference": 0.025, "mean_absolute_difference_as_percent_of_the_mean_size": 23.8, "mean_absolute_difference_in_changes_between_members_as_percent_of_their_mean_size": 26.3}, "RPBE against r²SCAN+rVV10": {"on_each_member's_sign": {"agree": 1, "disagree": 0, "too_close_to_tell": 1}, "on_each_pair's_order": {"agree": 1, "disagree": 0}, "mean_difference": 0.045, "mean_absolute_difference_as_percent_of_the_mean_size": 42.9, "mean_absolute_difference_in_changes_between_members_as_percent_of_their_mean_size": 5.3}}}, {"quantity": "the largest rise on the whole way from the reactants to the products, any desorption included, in eV", "methods_and_checks": ["Plane-wave PAW DFT on slabs in the DFT code, with no zero-point terms. A learned potential proposed the structures, r²SCAN+rVV10 converged them, and any other method is a single point on those. This sort of step missed our check against measurements. Against 3 measured activation energies of hydrides' and HCl's sticking on Si(001) and Ge(001), with zero-point terms added and the lowest of our mechanisms for each, r²SCAN+rVV10 was off by 0.33 eV on average (98% of their mean size), and too low in each. On the same structures the error was 0.26 eV (77%) in HSE06-D3(BJ), 0.21 eV (62%) in rev-vdW-DF2, 0.19 eV (57%) in RPBE. An apparent activation energy of sticking is only a rough measure of the saddle's energy from the gas. RPBE has no dispersion term, so can put a state that dispersion binds, as it does a large adsorbed molecule, far too high. The methods' agreement is therefore also counted without it."], "members": [{"member": "Ge, at an adatom and the nearest rest atom (bare Ge and bare Ge)", "r²SCAN+rVV10": 0.2, "HSE06-D3(BJ)": 0.27, "rev-vdW-DF2": 0.25, "RPBE": 0.34}, {"member": "Si, at an adatom and the nearest rest atom (bare Si and bare Si)", "r²SCAN+rVV10": 0.01, "HSE06-D3(BJ)": 0.01, "rev-vdW-DF2": 0.01, "RPBE": 0.05}], "agreement": {"margin": 0.03, "all methods but RPBE": {"on_each_member's_sign": {"agree": 1, "disagree": 0, "too_close_to_tell": 1}, "on_each_pair's_order": {"agree": 1, "disagree": 0}}, "all methods": {"on_each_member's_sign": {"agree": 1, "disagree": 0, "too_close_to_tell": 1}, "on_each_pair's_order": {"agree": 1, "disagree": 0}}, "HSE06-D3(BJ) against r²SCAN+rVV10": {"on_each_member's_sign": {"agree": 1, "disagree": 0, "too_close_to_tell": 1}, "on_each_pair's_order": {"agree": 1, "disagree": 0}, "mean_difference": 0.035, "mean_absolute_difference_as_percent_of_the_mean_size": 33.3, "mean_absolute_difference_in_changes_between_members_as_percent_of_their_mean_size": 36.8}, "rev-vdW-DF2 against r²SCAN+rVV10": {"on_each_member's_sign": {"agree": 1, "disagree": 0, "too_close_to_tell": 1}, "on_each_pair's_order": {"agree": 1, "disagree": 0}, "mean_difference": 0.025, "mean_absolute_difference_as_percent_of_the_mean_size": 23.8, "mean_absolute_difference_in_changes_between_members_as_percent_of_their_mean_size": 26.3}, "RPBE against r²SCAN+rVV10": {"on_each_member's_sign": {"agree": 1, "disagree": 0, "too_close_to_tell": 1}, "on_each_pair's_order": {"agree": 1, "disagree": 0}, "mean_difference": 0.09, "mean_absolute_difference_as_percent_of_the_mean_size": 85.7, "mean_absolute_difference_in_changes_between_members_as_percent_of_their_mean_size": 52.6}}}, {"quantity": "the saddle's energy from the gas, in eV", "methods_and_checks": ["Plane-wave PAW DFT on slabs in the DFT code, with no zero-point terms. A learned potential proposed the structures, r²SCAN+rVV10 converged them, and any other method is a single point on those. This sort of step missed our check against measurements. Against 3 measured activation energies of hydrides' and HCl's sticking on Si(001) and Ge(001), with zero-point terms added and the lowest of our mechanisms for each, r²SCAN+rVV10 was off by 0.33 eV on average (98% of their mean size), and too low in each. On the same structures the error was 0.26 eV (77%) in HSE06-D3(BJ), 0.21 eV (62%) in rev-vdW-DF2, 0.19 eV (57%) in RPBE. An apparent activation energy of sticking is only a rough measure of the saddle's energy from the gas. RPBE has no dispersion term, so can put a state that dispersion binds, as it does a large adsorbed molecule, far too high. The methods' agreement is therefore also counted without it."], "members": [{"member": "Ge, at an adatom and the nearest rest atom (bare Ge and bare Ge)", "r²SCAN+rVV10": -0.11, "HSE06-D3(BJ)": -0.12, "rev-vdW-DF2": -0.03, "RPBE": 0.34}, {"member": "Si, at an adatom and the nearest rest atom (bare Si and bare Si)", "r²SCAN+rVV10": -0.37, "HSE06-D3(BJ)": -0.47, "rev-vdW-DF2": -0.35, "RPBE": -0.02}], "agreement": {"margin": 0.03, "all methods but RPBE": {"on_each_member's_sign": {"agree": 1, "disagree": 0, "too_close_to_tell": 1}, "on_each_pair's_order": {"agree": 1, "disagree": 0}}, "all methods": {"on_each_member's_sign": {"agree": 0, "disagree": 1, "too_close_to_tell": 1}, "on_each_pair's_order": {"agree": 1, "disagree": 0}}, "HSE06-D3(BJ) against r²SCAN+rVV10": {"on_each_member's_sign": {"agree": 2, "disagree": 0}, "on_each_pair's_order": {"agree": 1, "disagree": 0}, "mean_difference": -0.055, "mean_absolute_difference_as_percent_of_the_mean_size": 22.9, "mean_absolute_difference_in_changes_between_members_as_percent_of_their_mean_size": 34.6}, "rev-vdW-DF2 against r²SCAN+rVV10": {"on_each_member's_sign": {"agree": 1, "disagree": 0, "too_close_to_tell": 1}, "on_each_pair's_order": {"agree": 1, "disagree": 0}, "mean_difference": 0.05, "mean_absolute_difference_as_percent_of_the_mean_size": 20.8, "mean_absolute_difference_in_changes_between_members_as_percent_of_their_mean_size": 23.1}, "RPBE against r²SCAN+rVV10": {"on_each_member's_sign": {"agree": 0, "disagree": 1, "too_close_to_tell": 1}, "on_each_pair's_order": {"agree": 1, "disagree": 0}, "mean_difference": 0.4, "mean_absolute_difference_as_percent_of_the_mean_size": 166.7, "mean_absolute_difference_in_changes_between_members_as_percent_of_their_mean_size": 38.5}}}, {"quantity": "the adsorption energy, in eV", "methods_and_checks": ["Plane-wave PAW DFT on slabs in the DFT code, with no zero-point terms. A learned potential proposed the structures, r²SCAN+rVV10 converged them, and any other method is a single point on those. This sort of step missed our check against measurements. Against 3 measured activation energies of hydrides' and HCl's sticking on Si(001) and Ge(001), with zero-point terms added and the lowest of our mechanisms for each, r²SCAN+rVV10 was off by 0.33 eV on average (98% of their mean size), and too low in each. On the same structures the error was 0.26 eV (77%) in HSE06-D3(BJ), 0.21 eV (62%) in rev-vdW-DF2, 0.19 eV (57%) in RPBE. An apparent activation energy of sticking is only a rough measure of the saddle's energy from the gas. RPBE has no dispersion term, so can put a state that dispersion binds, as it does a large adsorbed molecule, far too high. The methods' agreement is therefore also counted without it."], "members": [{"member": "Ge, at an adatom and the nearest rest atom (bare Ge and bare Ge)", "r²SCAN+rVV10": -0.31, "HSE06-D3(BJ)": -0.38, "rev-vdW-DF2": -0.27, "RPBE": 0.09}, {"member": "Si, at an adatom and the nearest rest atom (bare Si and bare Si)", "r²SCAN+rVV10": -0.38, "HSE06-D3(BJ)": -0.48, "rev-vdW-DF2": -0.36, "RPBE": -0.07}], "agreement": {"margin": 0.03, "all methods but RPBE": {"on_each_member's_sign": {"agree": 2, "disagree": 0}, "on_each_pair's_order": {"agree": 1, "disagree": 0}}, "all methods": {"on_each_member's_sign": {"agree": 1, "disagree": 1}, "on_each_pair's_order": {"agree": 1, "disagree": 0}}, "HSE06-D3(BJ) against r²SCAN+rVV10": {"on_each_member's_sign": {"agree": 2, "disagree": 0}, "on_each_pair's_order": {"agree": 1, "disagree": 0}, "mean_difference": -0.085, "mean_absolute_difference_as_percent_of_the_mean_size": 24.6, "mean_absolute_difference_in_changes_between_members_as_percent_of_their_mean_size": 42.9}, "rev-vdW-DF2 against r²SCAN+rVV10": {"on_each_member's_sign": {"agree": 2, "disagree": 0}, "on_each_pair's_order": {"agree": 1, "disagree": 0}, "mean_difference": 0.03, "mean_absolute_difference_as_percent_of_the_mean_size": 8.7, "mean_absolute_difference_in_changes_between_members_as_percent_of_their_mean_size": 28.6}, "RPBE against r²SCAN+rVV10": {"on_each_member's_sign": {"agree": 1, "disagree": 1}, "on_each_pair's_order": {"agree": 1, "disagree": 0}, "mean_difference": 0.355, "mean_absolute_difference_as_percent_of_the_mean_size": 102.9, "mean_absolute_difference_in_changes_between_members_as_percent_of_their_mean_size": 128.6}}}, {"quantity": "the reaction energy, in eV", "methods_and_checks": ["Plane-wave PAW DFT on slabs in the DFT code, with no zero-point terms. A learned potential proposed the structures, r²SCAN+rVV10 converged them, and any other method is a single point on those. This sort of step missed our check against measurements. Against 3 measured activation energies of hydrides' and HCl's sticking on Si(001) and Ge(001), with zero-point terms added and the lowest of our mechanisms for each, r²SCAN+rVV10 was off by 0.33 eV on average (98% of their mean size), and too low in each. On the same structures the error was 0.26 eV (77%) in HSE06-D3(BJ), 0.21 eV (62%) in rev-vdW-DF2, 0.19 eV (57%) in RPBE. An apparent activation energy of sticking is only a rough measure of the saddle's energy from the gas. RPBE has no dispersion term, so can put a state that dispersion binds, as it does a large adsorbed molecule, far too high. The methods' agreement is therefore also counted without it."], "members": [{"member": "Ge, at an adatom and the nearest rest atom (bare Ge and bare Ge)", "r²SCAN+rVV10": -1.17, "HSE06-D3(BJ)": -1.24, "rev-vdW-DF2": -0.84, "RPBE": -0.66}, {"member": "Si, at an adatom and the nearest rest atom (bare Si and bare Si)", "r²SCAN+rVV10": -2.33, "HSE06-D3(BJ)": -2.43, "rev-vdW-DF2": -2.08, "RPBE": -1.87}], "agreement": {"margin": 0.03, "all methods but RPBE": {"on_each_member's_sign": {"agree": 2, "disagree": 0}, "on_each_pair's_order": {"agree": 1, "disagree": 0}}, "all methods": {"on_each_member's_sign": {"agree": 2, "disagree": 0}, "on_each_pair's_order": {"agree": 1, "disagree": 0}}, "HSE06-D3(BJ) against r²SCAN+rVV10": {"on_each_member's_sign": {"agree": 2, "disagree": 0}, "on_each_pair's_order": {"agree": 1, "disagree": 0}, "mean_difference": -0.085, "mean_absolute_difference_as_percent_of_the_mean_size": 4.9, "mean_absolute_difference_in_changes_between_members_as_percent_of_their_mean_size": 2.6}, "rev-vdW-DF2 against r²SCAN+rVV10": {"on_each_member's_sign": {"agree": 2, "disagree": 0}, "on_each_pair's_order": {"agree": 1, "disagree": 0}, "mean_difference": 0.29, "mean_absolute_difference_as_percent_of_the_mean_size": 16.6, "mean_absolute_difference_in_changes_between_members_as_percent_of_their_mean_size": 6.9}, "RPBE against r²SCAN+rVV10": {"on_each_member's_sign": {"agree": 2, "disagree": 0}, "on_each_pair's_order": {"agree": 1, "disagree": 0}, "mean_difference": 0.485, "mean_absolute_difference_as_percent_of_the_mean_size": 27.7, "mean_absolute_difference_in_changes_between_members_as_percent_of_their_mean_size": 4.3}}}]}